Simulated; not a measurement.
{"formula": "Sb2Te3", "space_group": "R-3m", "property": "the band gap in LAK, TASK, mTASK or HLE17, semilocal stand-ins for a hybrid", "method": {"name": "a meta-GGA made for gaps, starting from the crystal as relaxed in r²SCAN+rVV10", "program": "VASP 6.6.1", "settings": {"functional": "TASK"}, "run_in": "TASK", "in_general": "Each meta-GGA is self-consistent on the ground state's structure and magnetic order, without spin–orbit coupling. In our tests against measured gaps, mean errors for s–p semiconductors and wide-gap insulators were: TASK +0.1 and −0.5 eV, mTASK +0.4 and +0.5, LAK −0.2 and −2.4, HLE17 −0.3 and −1.7, and r²SCAN −0.6 and −2.5. All were low for oxides with empty d shells, and TASK averaged −0.7 in oxides and fluorides. VASP gives the levels, and our own scripts find the band edges. Any check in GPAW calls Libxc through a wrapper of our own for LAK and HLE17, and makes some of its PAW files afresh."}, "values": {"band_gap_in_TASK_in_eV": 0.46, "excess_of_the_least_direct_gap_over_the_band_gap_in_TASK_in_eV": 0}, "structure": {"cell": {"a": 4.284, "c": 31}, "sites": [["Sb", "6c", 0, 0, 0.3971], ["Te", "3a", 0, 0, 0], ["Te", "6c", 0, 0, 0.2148]], "relaxed_in": "r²SCAN+rVV10", "starting_structure": "a measured one from the Crystallography Open Database"}, "notes_on_the_results": {"notes": ["Band gap in TASK, by VASP, on the structure that r²SCAN+rVV10 gave: 0.46 eV, direct, at Γ.", "Band gap in r²SCAN+rVV10 itself, by our DFT code in the ground state: 0.29 eV, direct, at Γ."]}, "run_times": {"this_calculation": ["VASP, TASK ground state and band-edge search (5 atoms, 121 k-points): 56 s on 16 vCPUs (AMD EPYC)."]}}